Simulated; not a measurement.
{"formula": "CrSe2", "space_group": "P6_3/mmc", "property": "magnetocrystalline anisotropy and orbital moments", "method": {"name": "r²SCAN with spin–orbit coupling, in the projected form, by second variation, without the spins' canting", "program": "dft", "known_error": "Our tests hardly cover such a crystal, and so don't give its error. r²SCAN has no unique form for spins that can tilt. On 60 random magnets with small cells, in the DFT code but with older PAW data and coarser k-meshes, the spin–orbit part in its multicollinear form, which we trust less, differed from the projected form's by a median of 21%, and had the other sign for 6."}, "notes": ["These values belong to the calculated collinear order, which may well not be the real one, and another order would have others.", "None of the insulators with first-row d³ or high-spin d⁵ ions that we set against measurement had a measured anisotropy over 0.3 meV per magnetic atom. Where the calculated one was larger, PBE and r²SCAN have differed by as much as a factor of two or three.", "The anisotropy is for 0 K, and includes the dipolar energy. We haven't tested the orbital moments against measurements.", "The remaining notes are on the crystal's structure and ground state.", "Without a U, the gap in r²SCAN+rVV10 of a compound with moments on an open d shell can be several times too narrow.", "r²SCAN+rVV10 can choose the wrong magnetic order, or give one to a crystal that really has none."], "caution": "Some of these results are doubtful; see the notes after them.", "values": {"anisotropy_constant_MJ_per_m3": -1.52, "anisotropy_energy_meV_per_magnetic_atom": -0.57, "easy_plane_at_right_angles_to": "c", "direction_is_clear_of_the_known_error": null, "orbital_moments_μB": {"spins along c": {"Cr": 0.001, "Se": 0.005}, "spins along a": {"Cr": 0.013, "Se": 0.005}}}, "structure": {"cell": {"a": 3.3, "c": 12.868}, "sites": [["Cr", "2c", "1/3", "2/3", 0.25], ["Se", "4f", "1/3", "2/3", 0.628]], "relaxed_in": "r²SCAN+rVV10", "starting_structure": "a guess, made by putting other elements into another crystal's structure, and relaxing or resizing it with learned potentials"}, "ground_state": {"method": "r²SCAN+rVV10", "program": "dft", "energy_above_hull_meV_per_atom": 150, "magnetic_order": "antiferromagnetic", "kind_of_order_is_decided_in_this_method": false}, "notes_on_the_results": {"notes": ["In the calculated order, spins are opposed in 2/3 of the Cr–Cr pairs at 3.30 Å. The real crystal's pattern can be another.", "These values may be far off, even in sign, since it is an insulator whose Cr has 2 of one spin's d orbitals, and none of the other's, over 80% full.", "Spin–orbit coupling is added to the collinear state by second variation. In r²SCAN the spin moments within atomic spheres are Cr ±2.18, Se ±0.07 μB. Without spin–orbit coupling, and on a rough k-mesh, the gap is about 0.4 eV.", "The spins come out lying in the plane at right angles to c. Along c they cost 0.57 meV per magnetic atom more, so K = −1.52 MJ/m³. The order has less symmetry than the crystal, and this is for the domain whose spins are reversed by the shortest step along [110] and kept by that along a.", "In meV per magnetic atom, the energy along a less that along c is made of −0.59 from spin–orbit coupling in second variation and +0.02 from the dipolar fields between the atoms (without a sample's shape). Half the change in each element's spin–orbit energy is Cr −0.25, Se −0.31. That splits what two elements cause together equally between them, and would add up to the first part if second order were exact.", "Orbital moments are means over a site's atoms, projected on orthogonalised (Löwdin) atomic orbitals, in second variation, and positive where parallel to the atom's spin.", "The dipolar part is summed over the spin density of the run without spin–orbit coupling. It leaves out each atom's field on itself, taking an atom to be all the points that lie nearest to it.", "In its projected form, r²SCAN sees the spin density only along the direction that is being tested, so a tilt of the spins away from that direction has no exchange field. Symmetry lets the spins cant when they lie along some of these directions. The projected form leaves out the energy of that canting, which can exceed the whole anisotropy, and reverse its sign. Second variation in the multicollinear form, which includes canting but can also give an ion a false anisotropy, above all one of spin ½, would make the whole energy along a less that along c −0.75 meV per magnetic atom, in place of −0.57.", "The finest k-mesh has 256 points, with a smearing of 0.05 eV. The directions are compared by their free energies at that smearing. The PAW data and the cutoff, of 528 eV, are the defaults of the DFT code.", "The remaining notes are on the crystal's structure and ground state.", "Another structure of this formula, one from the Materials Project in space group P-3m1, lies 107 meV per atom below the crystal.", "The magnetic order is undecided, since the states that were compared may fill their orbitals differently.", "In its magnetic order, a distortion strains the crystal by up to 0.8% and shifts atoms by up to 0.05 Å, which is averaged out in the structure that is given."]}, "run_times": {"this_property": ["r²SCAN single point (24 atoms, 32 k-points, spin-polarised): 25 s on 8 vCPUs (Intel Xeon).", "NumPy and SciPy, dipolar sum over the spin density: 10 s on 8 vCPUs (Intel Xeon).", "r²SCAN single point with force-theorem magnetic anisotropy, continued from the converged state, 3 runs (24 atoms, 32 k-points, spin-polarised): from 2.4 min to 11 min (256-point k-mesh for the non-self-consistent bands) on 8 vCPUs (Intel Xeon), summing to 22 min.", "Together these used 3.0 vCPU-hours."]}}